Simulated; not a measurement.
{"formula": "MnTiO3", "space_group": "R-3", "property": "relaxed structure and ground state", "method": {"name": "LDA", "program": "dft", "in_general": "The crystal is relaxed with density functional theory in a plane-wave PAW code, using LDA, the local density approximation, with spin. DFT starts from a learned potential's guess (PET-MAD or PET-OMat) where that lies near the starting structure, and from the starting structure too where the guess goes far. A few collinear magnetic orders are tried wherever a moment survives, and the relaxation keeps the starting symmetry unless such an order lowers it. All this is at 0 K, for perfectly ordered crystals, without zero-point energy, spin–orbit coupling, a Hubbard U or long-range dispersion forces.", "caveats": ["Its PAW files were made for PBE, and in tests two programs' LDA formation energies typically differed by 0.01 eV per atom, and by 0.02 in oxides."]}, "values": {"volume_Å3_per_atom": 10.05, "density_g_per_cm3": 4.98, "formation_energy_eV_per_atom": -2.608, "band_gap_eV": 0.8, "least_direct_gap_eV": 0.92, "magnetic_order": "antiferromagnetic", "net_spin_moment_μB_per_formula_unit": 0.0, "largest_atomic_spin_moment_μB": 3.66}, "structure": {"cell": {"a": 5.008, "c": 13.884}, "sites": [["Mn", "6c", 0, 0, 0.145], ["Ti", "6c", 0, 0, 0.3524], ["O", "18f", 0.0181, 0.3679, 0.9205]], "relaxed_in": "LDA", "starting_structure": "a measured one from the Crystallography Open Database", "before_relaxation": {"space_group": "R-3", "cell": {"a": 5.139, "c": 14.286}, "sites": [["Mn", "6c", 0, 0, 0.1398], ["Ti", "6c", 0, 0, 0.3522], ["O", "18f", 0.0133, 0.3759, 0.9241]]}}, "measured": ["Measured at an unlisted temperature: a = 5.139 Å and c = 14.286 Å (Liferovich and Mitchell, Physics and Chemistry of Minerals, 2005; COD 9007384). The relaxed volume is 7.7% smaller. In the measured cell, the relaxed fractional coordinates put every atom within 0.08 Å of its measured place."], "notes_on_the_results": {"notes": ["Relaxed MnTiO₃: space group R-3, 10 atoms in the primitive cell, 10.05 Å³ per atom, 4.98 g/cm³", "Neighbours: Mn has 6 O (3 at 2.02 and 3 at 2.16 Å) [MnO₆ octahedron, angles 76 to 101°]. Ti has 6 O (3 at 1.88 and 3 at 2.06 Å) [TiO₆ octahedron, angles 81 to 102°]. O has 2 Ti at 1.88 and 2.06 Å and 2 Mn at 2.02 and 2.16 Å. The shortest Mn–Ti distance is 2.88 Å, Ti–Ti 2.94 Å and Mn–Mn 2.95 Å.", "Formation energy: −2.608 eV per atom, from α-Mn (space group I-43m), ω-Ti (space group P6/mmm; LDA puts this form 24 meV per atom lower than hcp Ti) and O₂ molecules.", "Magnetism: antiferromagnetic, with no net moment. Spins are opposed in all of the Mn–Mn pairs at 2.95 Å and in all at 4.03 Å. The spins form alternating (012) layers, 1.5 to 2.1 Å apart. The moments within atomic spheres, whose radii are about 0.4 of each atom's shortest bond and so grow with it, are Mn ±3.66 μB.", "This is the lowest state found from eight collinear starts. On the structure relaxed from parallel spins, rougher runs with fewer k-points give the states these energies in meV per Mn, by the share of Mn–Mn pairs that are opposed: this order (all at 3.00 Å and all at 3.90 Å), −115; all at 3.00 Å and none at 3.90 Å, −105; 2/3 at 3.00 Å and none at 3.90 Å, −96; 2/3 at 3.00 Å and all at 3.90 Å, −85; parallel, 0. With each relaxed and with the full k-points, this state lies 127 meV per Mn below parallel spins. The list leaves out further states, from −70 up.", "Band gap (LDA): 0.80 eV, indirect, from a point near k = (0.41, −0.02, 0.74) to the zone-boundary point k = (0, 0.5, 1). The least direct gap is 0.92 eV, at a point near k = (0.42, −0.06, 0.58). Here k is in the reciprocal axes of the conventional cell."]}, "run_times": {"this_calculation": ["LDA single point, 13 runs (spin-polarised): from 3 s (10 atoms, 98 k-points) to 30 s (10 atoms, 432 k-points) on 4 vCPUs, summing to 2.7 min.", "LDA relaxation, 2 runs (10 atoms, spin-polarised, 8 steps): 27 s (200 k-points) and 44 s (6×6×6 k-mesh) on 16 vCPUs.", "LDA single point with band energies (10 atoms, 432 k-points, bands at 247 k-points, spin-polarised): 17 s on 16 vCPUs (AMD EPYC).", "LDA single point with band energies, 2 runs (10 atoms, 432 k-points, spin-polarised): 20 s (bands at 15 k-points) and 67 s (bands at 53 k-points) on 4 vCPUs.", "Together these used 40 vCPU-minutes."]}}